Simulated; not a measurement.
{"formula": "Mg3Pt2Au", "space_group": "P4/mmm", "property": "Bader charges", "method": {"name": "r²SCAN, with Bader's analysis of the density", "program": "our DFT code", "known_error": "In our tests on over 100 crystals, our DFT code's and VASP's mean charges of an element differed by 0.01 e in the median, and by about 0.3 e at most, in perchlorates, where our DFT code's match a calculation with all the electrons."}, "notes": ["A Bader charge is not an oxidation state: in a salt it's usually smaller, and in an alloy it also counts how the atoms share the space.", "Our own script averages the atoms' charges, and gives any maximum of the density on a bond between two like atoms of a non-metal or metalloid to those atoms.", "Electrons between the atoms, as in an electride, count as an atom's unless the density has a maximum there.", "The values leave out spin–orbit coupling."], "values": {"mean_charges_e": {"Mg": 1.62, "Pt": -1.74, "Au": -1.38}, "mean_basin_volumes_Å3": {"Mg": 5.3, "Pt": 26.8, "Au": 27.2}}, "structure": {"cell": {"a": 3.036, "c": 10.49}, "sites": [["Mg", "1a", 0, 0, 0], ["Mg", "2g", 0, 0, 0.3213], ["Pt", "2h", 0.5, 0.5, 0.1622], ["Au", "1d", 0.5, 0.5, 0.5]], "relaxed_in": "r²SCAN", "starting_structure": "a calculated one from the Alexandria database"}, "ground_state": {"method": "r²SCAN", "program": "our DFT code", "energy_above_hull_meV_per_atom": 9, "magnetic_order": "none"}, "run_times": {"this_property": ["Our DFT code, r²SCAN single point with Bader charges (6 atoms, 864 k-points): 13 s on 4 vCPUs (AMD EPYC)."]}}